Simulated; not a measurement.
{"formula": "La2Co2SnSi", "space_group": "P4mm", "property": "orbital make-up of the electronic states", "method": {"name": "r²SCAN, with Löwdin's projections of the states", "program": "our DFT code", "known_error": "In our tests on 61 crystals, our DFT code and VASP agreed within 0.05 eV on a centre and 1 point on a share nine times in ten, but another choice of orbitals often changes a share by 10 to 60% of itself, and typically moves a centre by 0.1 eV, or by 0.3 for an early metal's d and 0.7 for a metal's p."}, "notes": ["Our DFT code projects the states on free atoms' orbitals, made orthogonal by Löwdin's method, and our own script averages over energy, so counts and shares are approximate.", "A shell's centre is the mean energy of the middle 80% of its filled states, over all its element's atoms, and its marks are the means around their 10% and 90% points. Its count includes its share of the bonds, so a formally empty shell has one too.", "Energies are from the Fermi level, and states are counted down to −12 eV, or −17 for La 5d, Sn 5s, Sn 5p and Si 3p. A shell may have gaps between its marks, so its centre is a mean and needn't be a level. Weight in a distant band can pull a mark far out, and the centre too.", "Densities of states are of both spins, and are converged to about 5%, except beside narrow peaks and in dips. Those at the Fermi level are averaged over about 0.1 eV, so beside a steep edge they take in its tail.", "The rest of the states lies in shells that aren't named, such as most elements' outer s, or in no orbital, as between the atoms. Most metals' empty p shells aren't projected on, so their neighbours' counts and shares take in part of that weight.", "The d shell of La is wide enough to take in part of the neighbours' states, so its weight in the filled states and at the Fermi level can be too high.", "The f shell of La is empty in the free atom, so its count is mixed in from other states, and its weight in the filled states and at the Fermi level depends much on the projection.", "These states are calculated without spin–orbit coupling, which would split Sn 5p.", "The remaining notes are on the crystal's structure and ground state.", "r²SCAN puts the magnetic metals Cr, Fe and Co too low in energy beside many of their compounds, so one that has been made can seem unstable, most of all where that element is among its competing phases.", "r²SCAN can give a metal moments that are too large, or that the real one lacks, and can choose the wrong order."], "caution": "The crystal's structure or ground state is in some doubt; see the notes after the results.", "structure": {"cell": {"a": 4.429, "c": 6.869}, "sites": [["La", "1a", 0, 0, 0], ["La", "1b", 0.5, 0.5, 0.3932], ["Co", "2c", 0.5, 0, 0.7202], ["Sn", "1a", 0, 0, 0.5084], ["Si", "1b", 0.5, 0.5, 0.8668]], "relaxed_in": "r²SCAN", "starting_structure": "a calculated one from the Open Quantum Materials Database"}, "values": {"filled_shells": {"La 5d": {"electrons_per_atom": 2.3, "centre_eV": -2.03, "lower_mark_eV": -6.3, "upper_mark_eV": -0.4}, "La 4f": {"electrons_per_atom": 0.2, "centre_eV": -1.6, "lower_mark_eV": -4.3, "upper_mark_eV": -0.2}, "Co 3d": {"electrons_per_atom": 7.8, "centre_eV": -2.07, "lower_mark_eV": -3.5, "upper_mark_eV": -0.8}, "Sn 5s": {"electrons_per_atom": 1.3, "centre_eV": -7.69, "lower_mark_eV": -8.6, "upper_mark_eV": -5.1}, "Sn 5p": {"electrons_per_atom": 3.0, "centre_eV": -2.44, "lower_mark_eV": -4.2, "upper_mark_eV": -0.6}, "Si 3p": {"electrons_per_atom": 3.1, "centre_eV": -2.65, "lower_mark_eV": -4.5, "upper_mark_eV": -0.6}}, "states_at_the_fermi_level_per_eV_per_atom": 0.55, "mean_states_per_eV_per_atom_in_ranges_from_the_fermi_level": {"−1.5 to 0 eV": 1.09, "−0.3 to 0 eV": 0.6, "0 to 0.3 eV": 0.56, "0 to 1.5 eV": 0.64}, "shares_at_the_fermi_level_percent": {"Co 3d": 41, "La 5d": 29, "Si 3p": 10, "Sn 5p": 8, "La 4f": 5, "the rest": 7}, "states_at_the_fermi_level_per_eV_per_atom_of_its_element": {"La 5d": 0.49, "La 4f": 0.075, "Co 3d": 0.67, "Sn 5s": 0.009, "Sn 5p": 0.27, "Si 3p": 0.32}}, "ground_state": {"method": "r²SCAN", "program": "our DFT code", "energy_above_hull_meV_per_atom": 133, "magnetic_order": "ferromagnetic", "kind_of_order_is_decided_in_this_method": false}, "notes_on_the_results": {"notes": ["Within 1.5 eV of the Fermi level the density of states, per eV and atom and averaged over about 0.1 eV, is highest (1.89) at −1.00 eV. It stays above half of that from −1.38 to −0.53 eV. Within 1.5 eV of the Fermi level it is lowest (0.41) at the lower end of that range.", "The remaining notes are on the crystal's structure and ground state.", "The magnetic order is undecided, since the lowest states are too close to rank with confidence."]}, "run_times": {"this_property": ["Our DFT code, r²SCAN single point with density of states (6 atoms, 320 k-points, 2,250-point k-mesh for the density of states, spin-polarised): 46 s on 16 vCPUs (AMD EPYC)."]}}